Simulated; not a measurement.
{"formula": "C4H15N5O5S", "space_group": "P-1", "property": "orbital make-up of the electronic states", "method": {"name": "r²SCAN+rVV10, with Löwdin's projections of the states", "program": "our DFT code", "known_error": "In our tests on 61 crystals, our DFT code and VASP agreed within 0.05 eV on a centre and 1 point on a share nine times in ten, but another choice of orbitals often changes a share by 10 to 60% of itself, and typically moves a centre by 0.1 eV, or by 0.3 for an early metal's d and 0.7 for a metal's p."}, "notes": ["Our DFT code projects the states on free atoms' orbitals, made orthogonal by Löwdin's method, and our own script averages over energy, so counts and shares are approximate.", "A shell's centre is the mean energy of the middle 80% of its filled states, over all its element's atoms, and its marks are the means around their 10% and 90% points. Its count includes its share of the bonds, so a formally empty shell has one too.", "What a shell has below the lowest energy that is counted, as in the 2s bands of N, O and F, is left out, so its count can be short.", "Energies are from the valence-band top, and states are counted down to −12 eV. A shell may have gaps between its marks, so its centre is a mean and needn't be a level. Weight in a distant band can pull a mark far out, and the centre too.", "The shares of the highest filled and the lowest empty state are means over any states that are degenerate with them. Those within 0.3 eV can differ, since a flatter band nearby can outweigh that state.", "The rest of the states lies in shells that aren't named, such as most elements' outer s, or in no orbital, as between the atoms.", "The remaining notes are on the crystal's structure and ground state.", "In a crystal of molecules, the gap in r²SCAN+rVV10 was typically 35 to 45% narrower than by G₀W₀ in our tests."], "structure": {"cell": {"a": 7.001, "b": 8.855, "c": 9.027, "alpha": 102.04, "beta": 93.88, "gamma": 112.05}, "sites": [["C", "2i", 0.0335, 0.2627, 0.2845], ["C", "2i", 0.1001, 0.5445, 0.7906], ["C", "2i", 0.1543, 0.042, 0.3086], ["C", "2i", 0.2129, 0.8337, 0.9538], ["H", "2i", 0.0557, 0.1577, 0.632], ["H", "2i", 0.0252, 0.5341, 0.1584], ["H", "2i", 0.0797, 0.4846, 0.669], ["H", "2i", 0.1533, 0.9819, 0.7251], ["H", "2i", 0.1908, 0.9501, 0.9629], ["H", "2i", 0.2268, 0.5107, 0.3871], ["H", "2i", 0.2002, 0.8485, 0.3737], ["H", "2i", 0.1562, 0.7798, 0.0486], ["H", "2i", 0.2506, 0.5585, 0.8463], ["H", "2i", 0.257, 0.3573, 0.4723], ["H", "2i", 0.3785, 0.8588, 0.9609], ["H", "2i", 0.3698, 0.2064, 0.2175], ["H", "2i", 0.4185, 0.3078, 0.9859], ["H", "2i", 0.3562, 0.4206, 0.1077], ["H", "2i", 0.4538, 0.0747, 0.3055], ["O", "2i", 0.3202, 0.2882, 0.634], ["O", "2i", 0.3356, 0.3025, 0.0693], ["O", "2i", 0.3501, 0.733, 0.4051], ["O", "2i", 0.4038, 0.0724, 0.7142], ["O", "2i", 0.409, 0.6355, 0.1486], ["N", "2i", 0.002, 0.0981, 0.2779], ["N", "2i", 0.0983, 0.7116, 0.8097], ["N", "2i", 0.0974, 0.9036, 0.3574], ["N", "2i", 0.1802, 0.3865, 0.3891], ["N", "2i", 0.3456, 0.1223, 0.2848], ["S", "2i", 0.4908, 0.2482, 0.6978]], "relaxed_in": "r²SCAN+rVV10", "starting_structure": "a measured one from the Crystallography Open Database"}, "values": {"filled_shells": {"C 2p": {"electrons_per_atom": 2.5, "centre_eV": -5.25, "lower_mark_eV": -8.8, "upper_mark_eV": -3.3}, "H 1s": {"electrons_per_atom": 0.5, "centre_eV": -6.1, "lower_mark_eV": -9.6, "upper_mark_eV": -3.1}, "O 2p": {"electrons_per_atom": 4.9, "centre_eV": -2.59, "lower_mark_eV": -6.6, "upper_mark_eV": -0.2}, "N 2p": {"electrons_per_atom": 3.8, "centre_eV": -5.01, "lower_mark_eV": -9.5, "upper_mark_eV": -0.5}, "S 3p": {"electrons_per_atom": 1.2, "centre_eV": -5.65, "lower_mark_eV": -7.0, "upper_mark_eV": -3.8}}, "shares_within_0.3_eV_of_the_valence_band_top_percent": {"O 2p": 74, "N 2p": 20, "H 1s": 3, "C 2p": 2, "the rest": 1}, "shares_within_0.3_eV_of_the_conduction_band_bottom_percent": {"C 2p": 49, "N 2p": 38, "H 1s": 5, "O 2p": 1, "the rest": 7}, "shares_of_the_highest_filled_state_percent": {"O 2p": 72, "N 2p": 23, "H 1s": 2, "C 2p": 2, "the rest": 1}, "shares_of_the_lowest_empty_state_percent": {"C 2p": 49, "N 2p": 36, "H 1s": 7, "O 2p": 1, "the rest": 7}}, "ground_state": {"method": "r²SCAN+rVV10", "program": "our DFT code", "energy_above_hull_meV_per_atom": 95, "magnetic_order": "none"}, "notes_on_the_results": {"notes": ["The remaining notes are on the crystal's structure and ground state.", "Its volume ends 7% smaller than in the measured structure from which it began. The calculation leaves out thermal and zero-point expansion."]}, "run_times": {"this_property": ["Our DFT code, r²SCAN+rVV10 single point with density of states (60 atoms, 48 k-points, 441-point k-mesh for the density of states): 2.2 min on 16 vCPUs (AMD EPYC)."]}}